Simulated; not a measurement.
{"formula": "C12H26S2", "space_group": "P-1", "property": "relaxed structure and formation energy", "method": {"name": "r²SCAN+rVV10", "program": "dft", "known_error": "On molecular and organic crystals with hydrogen in our tests, none with a Hubbard U, it put 14 formation energies 0.1 eV per atom below their measured enthalpies, and made volumes 5% too small, on average. Its competing phases and elements may have used any of our builds. Put on one zero, their energies agreed within 0.13 meV per atom in nine of ten, but about one magnetic run in fifty ended in another state."}, "notes": ["The hull is built from a list of measured and predicted phases of these elements, in the same method. Most of those were relaxed by a learned potential and then loosely by DFT, which in a few left the potential's cell as it was.", "The formation energy leaves out zero-point energy, which matters with so much hydrogen.", "The cohesive energy is relative to free atoms, and not to free molecules.", "The groups are judged by their atoms' distances, and leave out bonds to metals.", "A label such as C1 counts that element's sites, in the structure's order.", "The formation energy is relative to graphite, H₂ molecules and orthorhombic S₈.", "Our list of phases has no other structure of this formula, so none was compared.", "In a crystal of molecules, the gap in r²SCAN+rVV10 was typically 35 to 45% narrower than by G₀W₀ in our tests."], "values": {"formation_energy_eV_per_atom": -0.169, "energy_above_hull_meV_per_atom": 40, "cohesive_energy_eV_per_atom": 4.15, "band_gap_eV": 4.67, "gap_is_direct": false, "least_direct_gap_eV": 4.87, "density_g_per_cm3": 1.23, "volume_Å3_per_atom": 7.92, "magnetic_order": "none", "covalent_groups_of_non_metals_per_formula_unit": {"C12H26S2": 1}, "dimensions_of_bonding": 0, "is_polar": false, "nearest_neighbours_Å": {"C–H": 1.09, "H–S": 1.35}, "neighbours": {"C1, C2, C4, C5 and C6": "2 H at 1.10 Å (106° apart) and 2 C at 1.52 to 1.53 Å (C–C–C 111 to 113°)", "C3": "2 H at 1.09 Å (107° apart), 1 C at 1.52 Å and 1 S at 1.82 Å (C–C–S 115°)", "H1, H2, H3, H4, H6, H7, H8, H9, H10, H11, H12 and H13": "1 C at 1.09 to 1.10 Å", "H5": "1 S at 1.35 Å, facing 1 S at 2.91 Å (S–H···S 135°)", "S": "1 H at 1.35 Å and 1 C at 1.82 Å"}, "lowest_mixture_of_other_formulas": [{"formula": "CH4", "space_group": "I-43m", "share_of_atoms": 0.812, "formation_energy_eV_per_atom": -0.258, "structure_is_from": "the Materials Project"}, {"formula": "C", "share_of_atoms": 0.138}, {"formula": "S", "share_of_atoms": 0.05}], "energy_above_that_mixture_meV_per_atom": 40}, "measured": ["Measured at 296 K: a = 4.221 Å, b = 5.430 Å, c = 15.615 Å, α = 85.65°, β = 86.68° and γ = 83.51° (Acta Crystallographica E, 2001; COD 2200295). The relaxed volume is 10.5% smaller. In the measured cell, the relaxed fractional coordinates put every atom but H within 0.12 Å of its measured place, and every H within 0.41 Å. A measured place of H is often rough, above all where it was found with X-rays, which hardly see H and put it too near the atom that it is bonded to.", "Measured: volume 8.85 Å³/atom (296 K, diffraction)."], "structure": {"cell": {"a": 3.969, "b": 5.205, "c": 15.419, "alpha": 85.18, "beta": 87.43, "gamma": 87.89}, "sites": [["C", "2i", 0.0358, 0.4442, 0.2156], ["C", "2i", 0.0713, 0.3038, 0.7456], ["C", "2i", 0.1743, 0.4918, 0.1224], ["C", "2i", 0.2143, 0.3427, 0.6523], ["C", "2i", 0.3092, 0.09, 0.6129], ["C", "2i", 0.4538, 0.1265, 0.5197], ["H", "2i", 0.0177, 0.4191, 0.9203], ["H", "2i", 0.029, 0.452, 0.6118], ["H", "2i", 0.1464, 0.8209, 0.2522], ["H", "2i", 0.1782, 0.6837, 0.7827], ["H", "2i", 0.0689, 0.0705, 0.0805], ["H", "2i", 0.0866, 0.9704, 0.6149], ["H", "2i", 0.2283, 0.3414, 0.2553], ["H", "2i", 0.2586, 0.198, 0.7864], ["H", "2i", 0.2704, 0.2373, 0.479], ["H", "2i", 0.3836, 0.6235, 0.1186], ["H", "2i", 0.4361, 0.4631, 0.6501], ["H", "2i", 0.3227, 0.7549, 0.4823], ["H", "2i", 0.4931, -0.0198, 0.6538], ["S", "2i", 0.3527, 0.206, 0.0747]], "relaxed_in": "r²SCAN+rVV10", "before_relaxation": {"source": "a measured one from the Crystallography Open Database", "space_group": "P-1", "cell": {"a": 4.221, "b": 5.43, "c": 15.615, "alpha": 85.65, "beta": 86.68, "gamma": 83.51}, "sites": [["C", "2i", 0.0533, 0.4564, 0.2174], ["C", "2i", 0.0738, 0.3024, 0.7441], ["C", "2i", 0.1724, 0.4926, 0.1247], ["C", "2i", 0.1947, 0.3328, 0.6512], ["C", "2i", 0.318, 0.0924, 0.6122], ["C", "2i", 0.4388, 0.1206, 0.5194], ["H", "2i", 0.003, 0.4384, 0.9081], ["H", "2i", 0.0243, 0.4115, 0.6184], ["H", "2i", 0.0931, 0.8022, 0.2525], ["H", "2i", 0.113, 0.6486, 0.7797], ["H", "2i", 0.142, 0.112, 0.078], ["H", "2i", 0.1493, 0.9896, 0.6156], ["H", "2i", 0.2248, 0.379, 0.25], ["H", "2i", 0.2448, 0.2256, 0.7771], ["H", "2i", 0.2697, 0.1937, 0.4851], ["H", "2i", 0.3289, 0.606, 0.1217], ["H", "2i", 0.3633, 0.4357, 0.648], ["H", "2i", 0.393, 0.776, 0.4854], ["H", "2i", 0.4884, 0.014, 0.6451], ["S", "2i", 0.3479, 0.2131, 0.0772]]}}, "notes_on_the_results": {"notes": ["DFT reaches this structure both by itself and after a learned potential has taken the relaxation's first steps. No distortion of lower symmetry was looked for, except any that an order of spins or orbitals brings, so the crystal may be unstable against one.", "Its volume ends 11% smaller than in the measured structure from which it began. The calculation leaves out thermal and zero-point expansion.", "The strongest bonds, judged by their lengths, form separate C₁₂H₂₆S₂ groups, and the shortest contact between those is H–H at 2.34 Å. Between atoms other than H it is S–S at 3.42 Å.", "No moments survive from a start with parallel spins.", "The band gap is indirect, from the zone-boundary point k = (0.5, 0.5, 0) to the zone-boundary point k = (0, 0, 0.5). The least direct gap lies at the zone-boundary point k = (0.5, 0, 0.5). Here k is in the reciprocal axes of the conventional cell."]}, "run_times": {"relaxation_and_ground_state": ["The learned potential PET-MAD, first guess at the structure, which DFT may not use (40 atoms): 22 s on 4 vCPUs (AMD EPYC).", "r²SCAN+rVV10 single point, 2 runs (40 atoms, 30 k-points, spin-polarised): 6 to 10 s each on 16 vCPUs (AMD EPYC).", "r²SCAN+rVV10 relaxation, 5 runs (40 atoms): from 7 s (32 k-points, 2 steps) to 13 s (120 k-points, 2 steps) on 16 vCPUs (AMD EPYC), summing to 51 s.", "r²SCAN+rVV10 single point with band energies, 2 runs (40 atoms, 32 k-points): 9 s (bands at 51 k-points) and 13 s (bands at 107 k-points) on 16 vCPUs (AMD EPYC).", "Together these used 25 vCPU-minutes."]}}